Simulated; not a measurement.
{"formula": "HoAgTe2", "space_group": "P-42_1m", "property": "lattice thermal conductivity", "of": {"temperature_K": 300}, "method": {"name": "the phonons' Boltzmann equation with three-phonon, four-phonon and isotope scattering, and wave-like tunnelling between branches, on forces from r²SCAN+rVV10", "program": "Our DFT code, phono3py 4.13 and FourPhonon 1.3, with our own scripts for the force constants", "known_error": "In our test of r²SCAN near 300 K on 7 crystals with such strongly damped phonons, it was typically a factor of 1.4 from the measured value, and mostly too low."}, "notes": ["The crystal is taken as perfectly ordered, and any mixing of its elements on one kind of site, as in a solid solution, would usually lower the conductivity, and greatly if their masses differ widely.", "The conductivity is a mean over directions, for the perfect lattice as it is at 0 K, whether or not that survives to this temperature.", "The force constants were fitted to the forces in 140 randomly displaced supercells, with Born charges found by perturbation theory in our DFT code with r²SCAN.", "The strongest bonds set the cubic forces' share, which says little of a loosely held atom.", "The carriers' medians are weighted by the heat that each mode carries, and that of the free path needn't be the product of the other two. These medians follow whichever modes still carry the heat, so more scattering can raise them.", "Branches are counted from the lowest at each wavevector.", "The phonons' mesh has 1,215 wavevectors, and a listed mode's share of the heat is that of all its equivalent wavevectors together. The modes nearest Γ also stand for the longer waves that the mesh misses, so their shares, and those of the lowest frequencies, depend on the mesh.", "Tunnelling between branches is in the conductivity, and is left out of the shares of the heat and of the medians.", "The 4f levels of Ho, which scatter phonons and hold heat in a real crystal, are left out.", "Wavevectors q are in the reciprocal axes of the conventional cell.", "Our tests of these vibrations against measurement had no crystal with a partly filled 4f shell in the core.", "The values leave out spin–orbit coupling.", "The remaining notes are on the crystal's structure and ground state.", "Ho is calculated as trivalent, with its 4f electrons held in the core, so their moment and levels are left out. Its PAW file is pslibrary's, regenerated with an added f projector that was set by agreement with VASP.", "r²SCAN+rVV10 puts Cu's and Ag's filled d levels too high, so such a compound's gap is typically 0.6 to 1.1 eV too narrow, and can close.", "The ground state's values with spin–orbit coupling are our DFT code's without it, plus the changes that VASP finds in r²SCAN, since our DFT code can't add it with our PAW files that hold 4f electrons in the core."], "caution": "Some of these results are doubtful; see the notes after them.", "structure": {"cell": {"a": 7.072, "c": 4.604}, "sites": [["Ag", "2a", 0, 0, 0], ["Ho", "2c", 0, 0.5, 0.1961], ["Te", "4e", 0.2028, 0.7028, 0.7096]], "relaxed_in": "r²SCAN+rVV10", "starting_structure": "a calculated one from the Materials Project"}, "values": {"conductivity_W_per_m_K": 1.2, "conductivity_by_axis_W_per_m_K": {"a": 1.2, "b": 1.2, "c": 1.2}, "isotopically_pure_conductivity_W_per_m_K": 1.2, "conductivity_in_100_nm_grains_W_per_m_K": 0.86, "conductivity_by_axis_within_one_100_nm_grain_W_per_m_K": {"a": 0.94, "b": 0.94, "c": 0.7}, "frequency_below_which_heat_is_carried_in_100_nm_grains_cm-1": {"50%": 32, "90%": 90}, "percent_of_heat_by_the_lowest_three_branches_in_100_nm_grains": 60, "lattice_thermal_diffusivity_mm2_per_s": 0.87, "isochoric_heat_capacity_MJ_per_m3_K": 1.41, "heat_carriers": {"median_free_path_nm": 31, "median_speed_km_per_s": 1.6, "median_lifetime_ps": 19, "percent_of_heat_capacity_that_carries_half_the_heat": 0.57}, "frequency_below_which_heat_is_carried_cm-1": {"50%": 23, "90%": 73}, "percent_of_heat_by_frequency_cm-1": {"0 to 20": 41, "20 to 40": 32, "40 to 60": 12, "60 to 80": 6, "80 to 100": 4, "100 to 120": 1, "over 120": 4}, "percent_of_heat_by_branch": {"1": 30, "2": 19, "3": 23, "4": 2, "5": 5, "6": 4, "7 to 24": 17}, "modes_that_carry_the_most_heat": [{"branch": 3, "at": "q = (0, 0, 1/15)", "equivalent_wavevectors": 2, "frequency_cm-1": 14, "speed_km_per_s": 2.9, "lifetime_ps": 170, "percent_of_heat": 7.0}, {"branch": 3, "at": "q = (1/9, 0, 1/15)", "equivalent_wavevectors": 8, "frequency_cm-1": 23, "speed_km_per_s": 3.0, "lifetime_ps": 34, "percent_of_heat": 5.1}, {"branch": 3, "at": "q = (1/9, 0, 0)", "equivalent_wavevectors": 4, "frequency_cm-1": 16, "speed_km_per_s": 2.9, "lifetime_ps": 56, "percent_of_heat": 4.9}, {"branch": 1, "at": "q = (1/9, 0, 0)", "equivalent_wavevectors": 4, "frequency_cm-1": 10, "speed_km_per_s": 1.8, "lifetime_ps": 100, "percent_of_heat": 3.8}, {"branch": 1, "at": "q = (1/9, 0, 1/15)", "equivalent_wavevectors": 8, "frequency_cm-1": 10, "speed_km_per_s": 1.4, "lifetime_ps": 110, "percent_of_heat": 3.4}, {"branch": 1, "at": "q = (0, 0, 1/15)", "equivalent_wavevectors": 2, "frequency_cm-1": 9, "speed_km_per_s": 1.9, "lifetime_ps": 140, "percent_of_heat": 2.4}, {"branch": 2, "at": "q = (0, 0, 1/15)", "equivalent_wavevectors": 2, "frequency_cm-1": 9, "speed_km_per_s": 1.9, "lifetime_ps": 140, "percent_of_heat": 2.4}, {"branch": 2, "at": "q = (1/9, 0, 1/15)", "equivalent_wavevectors": 8, "frequency_cm-1": 15, "speed_km_per_s": 1.9, "lifetime_ps": 29, "percent_of_heat": 1.9}], "heat_capacity_weighted_anharmonic_linewidth_percent_of_frequency": 5.0, "cubic_forces_at_classical_thermal_displacements_percent_of_harmonic": 23, "four_phonon_percent_of_heat_carrying_phonons_scattering": 13, "tunnelling_percent_of_conductivity": 12}, "ground_state": {"method": "r²SCAN+rVV10", "program": "our DFT code", "energy_above_hull_meV_per_atom": 0, "magnetic_order_without_4f_moments": "none"}, "notes_on_the_results": {"notes": ["The conductivity would be 13% higher without four-phonon scattering, and unchanged in the relaxation-time approximation.", "Our own correction for the longest sound waves, which phono3py's mesh samples poorly, gives 13% of the conductivity.", "The grains' walls are taken to scatter every phonon. The conductivity in grains includes 0.15 W/(m K) of tunnelling, which was calculated again with the walls' scattering added to the modes' widths. The values by axis within one grain include tunnelling.", "Tunnelling isn't calculated again for the mean values without four-phonon scattering and with one isotope of each element, but is held at 0.15 W/(m K).", "By the fitted force constants, the lowest optical mode at Γ is 38 cm⁻¹, moving the atoms mostly perpendicular to c, with 42% of its kinetic energy on Ag, 30% on Ho and 29% on Te; and the lowest mode of the waves that double the cell, at A, is 29 cm⁻¹, with 46% of its kinetic energy on Te, 33% on Ho and 21% on Ag. Under 40 cm⁻¹ the fit can be off by tens of cm⁻¹, and can hide a weak instability. A mode can be low because its atoms are heavy, so these shares needn't show which atom is held most loosely.", "At 300 K its phonons are strongly damped. Heat then also shifts their frequencies, which is left out, and can change the value by a third or more.", "A separate calculation of its harmonic spectrum, by frozen waves, found no imaginary mode at its own wavevectors.", "The remaining notes are on the crystal's structure and ground state.", "Learned potentials relaxed some other structures of this formula and put them higher, and DFT didn't calculate them, so one may still be lower."]}, "run_times": {"this_property": ["Drawing of randomly displaced supercells: 1 s on 4 vCPUs (AMD EPYC).", "Our DFT code, r²SCAN+rVV10 single point, 126 runs: from 8 s (24 atoms, 12 k-points) to 78 s (40 atoms, 18 k-points) on 16 vCPUs (AMD EPYC), summing to 38 min.", "Our DFT code, r²SCAN+rVV10 single point, 18 runs (24 atoms): from 19 s to 39 s (both of those: 2×2×2 k-mesh) on 4 vCPUs (AMD EPYC), summing to 7.4 min.", "Our DFT code, r²SCAN DFPT permittivity and Born charges with their ground state (8 atoms, 90 k-points, 1,400-point k-mesh for the field's response in a reduced basis): 2.3 min on 16 vCPUs (AMD EPYC).", "phono3py and FourPhonon, phonon Boltzmann transport with three-phonon scattering and randomly sampled four-phonon processes, after a fit of force constants to given forces (8 atoms, 1,215 three-phonon q-points): 3.9 min on 16 vCPUs (AMD EPYC).", "Together these used 12 vCPU-hours."]}}